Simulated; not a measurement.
{"formula": "Ti4V2In5", "space_group": "P2/m", "property": "electric field gradients and quadrupole couplings", "method": {"name": "r²SCAN", "program": "dft", "known_error": "In our tests on 74 crystals, none a known magnet or with a U, 83 quadrupole couplings lay typically 10% from the measured ones, but small ones can be far off, and in four salts with nearly degenerate d orbitals Fe's Mössbauer splittings were mostly 1.6 to 3 times too large."}, "notes": ["The gradients are for atoms at rest. Vzz is the tensor's principal value of largest size. A coupling is the size of eQVzz/h, for the isotope's tabulated quadrupole moment Q (Stone, IAEA, INDC(NDS)-0833, 2021). A site's number counts its element's sites in the structure's order.", "Spin–orbit coupling is left out, which can move the gradients at and beside In. In our tests it moved some heavy elements' by next to nothing, and Bi's in Bi₂Se₃ by over half.", "The gradients are those of the magnetic state, whose order, uneven filling of the orbitals or slight distortion can give a site a gradient or an asymmetry that the structure's symmetry forbids. Where it makes a site's atoms differ, the largest is given. An NQR line leaves out the hyperfine field of that order, which would split it."], "caution": "Some of these results are doubtful; see the notes after them.", "structure": {"cell": {"a": 7.541, "b": 3.114, "c": 8.911, "beta": 97.82}, "sites": [["Ti", "2m", 0.2622, 0, 0.5753], ["Ti", "2m", 0.3137, 0, 0.1649], ["V", "2n", 0.44, 0.5, 0.3936], ["In", "1b", 0, 0.5, 0], ["In", "2n", 0.0502, 0.5, 0.3323], ["In", "2n", 0.3499, 0.5, 0.8648]], "relaxed_in": "r²SCAN", "starting_structure": "a calculated one from the Alexandria database"}, "values": {"sites": {"Ti1": {"Vzz_1e21_V_per_m2": 3.56, "asymmetry": 0.57, "isotope": "49Ti", "quadrupole_coupling_size_MHz": 21.3, "highest_NQR_line_MHz": 4.4}, "Ti2": {"Vzz_1e21_V_per_m2": 2.99, "asymmetry": 0.62, "isotope": "49Ti", "quadrupole_coupling_size_MHz": 17.9, "highest_NQR_line_MHz": 3.67}, "V": {"Vzz_1e21_V_per_m2": 10.1, "asymmetry": 0.18, "isotope": "51V", "quadrupole_coupling_size_MHz": 12.7, "highest_NQR_line_MHz": 2.72}, "In1": {"Vzz_1e21_V_per_m2": -15.2, "asymmetry": 0.91, "Vzz_axis": "at 48° to its shortest bond (to In)", "isotope": "115In", "quadrupole_coupling_size_MHz": 283, "highest_NQR_line_MHz": 43.8}, "In2": {"Vzz_1e21_V_per_m2": -9.53, "asymmetry": 0.16, "Vzz_axis": "along a", "isotope": "115In", "quadrupole_coupling_size_MHz": 178, "highest_NQR_line_MHz": 29.6}, "In3": {"Vzz_1e21_V_per_m2": -10.1, "asymmetry": 0.19, "Vzz_axis": "at 17° to its shortest bond (to V)", "isotope": "115In", "quadrupole_coupling_size_MHz": 189, "highest_NQR_line_MHz": 31.4}}}, "ground_state": {"method": "r²SCAN", "program": "dft", "energy_above_hull_meV_per_atom": 71, "magnetic_order": "antiferromagnetic", "kind_of_order_is_decided_in_this_method": false}, "notes_on_the_results": {"notes": ["By Löwdin's projections, In1's p orbital along the axis of Vzz holds 0.90 electrons, and the two across it 0.66 each on average; In2's p orbital along the axis of Vzz holds 0.92 electrons, and the two across it 0.75 each on average; In3's p orbital along the axis of Vzz holds 0.92 electrons, and the two across it 0.74 each on average. These counts move charge from anions to cations, so they compare only between sites with like neighbours, and to about 0.03 electron. In our tests such counts followed large changes of a gradient, but not always those of about 10%.", "At Ti1, Ti2 and V, a coarser mesh of k-points may change the gradient by up to a quarter, or by 0.04 × 10²¹ V/m² where it is small.", "Where the asymmetry is near 1, Vzz's sign and axis say little.", "The remaining notes are on the crystal's structure and ground state.", "The magnetic order is undecided, since the lowest states are too close to rank with confidence. Only some starts reach its moments, and DFT often gives such a metal moments that the real one lacks, so this one's may not be real."]}, "run_times": {"this_property": ["r²SCAN single point with electric field gradients, 2 runs (22 atoms, spin-polarised): 81 s (240 k-points) and 3.8 min (500 k-points) on 16 vCPUs.", "r²SCAN single point (22 atoms, 240 k-points, spin-polarised): 2.2 min on 16 vCPUs (AMD EPYC).", "Together these used 2.0 vCPU-hours."]}}